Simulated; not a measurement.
{"film": "amorphous In–Ga–Zn oxide (In:Ga:Zn = 3:2:1)", "defect": "an oxygen vacancy", "series": "Oxygen vacancies in amorphous In–Ga–Zn oxide (In:Ga:Zn = 3:2:1), from site to site", "method": "Plane-wave PAW DFT in our DFT code, at the one k-point (¼, ¼, ¼) and at the film's own fixed lattice. r²SCAN found the structures, with the middle of a smooth cutoff at 330 eV in the searches and then at 540 eV. HSE06, DD-PBE0 and HISS are single points at those structures, at 510 eV. DD-PBE0 has 1/ε∞ = 0.267 of exact exchange, by the film's calculated ε∞, and HISS is a double range-separated hybrid. An even number of electrons was relaxed without spin, and then tested for a lower magnetic state in r²SCAN, but in the hybrids only at saddles with a narrow gap. \"HSE06, relaxed\" is no single point, but has each structure converged again in HSE06. At each charge DFT relaxed starting structures about the site, and for a full shell that stayed there a learned potential proposed more. The lowest form at the site was taken, which needn't be the lowest in the cell. Where hops were searched, it then settled, step by step, into any lower minimum that it reaches with its electrons kept, either over less than 0.2 eV or, if that minimum is no hop away, by a way no higher than its lowest hop. Values are for the settled form unless they say otherwise. A vacancy lies at that O site of the perfect film which is left over when all O are matched to those by the least movement, so it can move while trapped electrons stay on some of the same metals. An ionised one often settles at another site, and its main level then includes that move. Annealing, which wasn't done, would let an ionised one find lower sites and the glass close up further about it, and so raise its levels. A formation energy has the Fermi level at the conduction edge, counts O from ½O₂ and H from ½H₂ at rest, and has Kumagai and Oba's correction for a charge's images. A level (q/q′) is the Fermi level at which those charges tie. Levels are counted from the same method's conduction edge in the perfect cell, with its atoms at rest, so a negative one is in the gap and a positive one in the band. That edge is at Γ, from a 2×2×2 mesh. Electrons that spread over more than a quarter of the atoms are the band's, and give no value. Atoms' shares and charges, lengths and harmonic wavenumbers are r²SCAN's. A free energy adds the ideal gas and three modes for each atom that comes or goes, and no other change in the film's vibrations or edges. To see whether the glass itself had relaxed, each full shell's form was undone, with any missing O put back in the best of up to 25 holes. A form one hop away wasn't, and may include such a gain. It's the end of one of the lowest few hops, and others may end lower. In, Ga and Zn count as bonded to O within 2.65, 2.35 and 2.5 Å, and to H within 2.45, 2.2 and 2.25. A bond to O is broken or made if it passes that by 0.15 Å on both sides. Coordinates are in Å from the O, the vacant site, the H or the middle of two H.", "film's_making": "The film is modelled by 8 cubic, periodic and stoichiometric cells of 174 atoms, with no surface and no hydrogen of their own. A learned potential cooled each from a melt, at 10 K/ps from 1,900 to 700 K, at no pressure. r²SCAN relaxed the cells to zero pressure, though a cube keeps a shear stress of about 1 GPa, and aged them: it put a vacancy (neutral, and +2) or a proton at each O, or a hydride beside each metal atom, relaxed, undid that and relaxed again, and kept any form that was over 0.04 eV lower with no O–O or metal–metal bond. A wider search can still find lower ones. A sputtered or ALD film isn't made so, and its structure may differ.", "known_errors": "At 34 sites r²SCAN's search was repeated with twice the effort and another seed. Of their 60 forms, 49 kept their energy within 0.05 eV. Seven came out lower, by up to 0.4 eV (about 30% of r²SCAN's gap), and four higher, by up to 0.75. Forms in five compositions were relaxed again in cells eight times as large, in r²SCAN at the lower cutoff and with no new search. Some bare vacancies then gave their electrons to the band, and fell by 0.4 to 1.5 eV (30% of r²SCAN's gap or more), so the small cell can hold forms that a film wouldn't. They were all three neutral ones whose filled level lay within 0.3 eV of the conduction edge, three of 13 from there to 0.7, and seven of nine at +1 within 0.6, but none of 13 deeper forms. With electrons kept at the defect, 39 levels moved by 0.05 eV (root mean square; 4% of that gap), and 81 formation energies by 0.06, but 20 others, in which more than five atoms move over 0.5 Å, by 0.18 (15%). At the same structures, 16 r²SCAN levels differed in VASP by 0.04 eV, and 40 formation energies by 0.07 (root mean squares; 3 and 5% of the gap). From each method's conduction edge, 29 levels lay on average 0.57 eV higher in r²SCAN than in the RPA with G₀W₀'s edge, and 0.40 higher in HSE06 (19 and 14% of G₀W₀'s gap). DD-PBE0's and HISS's differed from the RPA's by 2 and 5% of it (root mean squares), though their gaps are 17% wider. Where the ionised vacancy barely stays at its site, how far it settles depends on the search. ", "lab_check": "We found no measured thermodynamic level or formation energy of this defect in an amorphous film, so those and their trends with composition are unchecked. In crystalline ZnO, each method makes the vacancy deep, with no stable +1 charge, as is observed. Its filled level's depth there was 32% (1.0 eV) less than its absorption peak's energy in HSE06, which misses our bar of 0.8 eV, and 9 to 11% less in DD-PBE0 and HISS. With no bar set, 53 neutral vacancies' filled levels in amorphous InGaZnO₄ were compared with the mean optical depths of states in two sorts of transistor, which were put down to vacancies only by comparison with DFT. On average HSE06's were 17 and 31% too shallow, DD-PBE0's 36 and 13% too deep, and HISS's within 15%. HSE06's gap of amorphous InGaZnO₄ is 21% under measured ones, and DD-PBE0's and HISS's are 8 to 9% over.", "cell": {"atoms": "In36 Ga24 Zn12 O102", "side_Å": 13.07, "film's_density_g/cm³": 6.15}, "site": "cell 7, site 76 (In3), an O that was chosen at random, apart from its cell's others", "that_O_in_the_perfect_film": {"its_metals_(and_how_many_O_each_has)": "In at 2.08 Å (6 O), In at 2.13 Å (5 O), In at 2.27 Å (6 O)", "Bader_charge_e": -1.27, "electron's_potential_energy_over_the_mean_at_O_eV": 0.18, "atoms_within_3.5_Å_xyz": "O 0.00 0.00 0.00; In -1.28 -0.15 -1.63; In 1.74 -1.22 -0.03; In -0.33 2.24 0.10; O -2.32 1.67 -0.47; O 2.20 -0.44 1.87; O -0.38 1.99 -2.20; O 1.71 2.52 0.18; In -1.83 0.48 2.46; O -0.86 -3.11 0.26; O -2.72 -1.62 -1.06; O -0.95 2.38 2.24; O 2.33 -1.51 -2.00"}, "cell's_gap_eV": {"r²SCAN": 1.29, "HSE06": 2.39, "DD-PBE0": 3.25, "HISS": 3.32, "HSE06, relaxed": 2.43}, "calculated_static_permittivity_in_the_correction": 14.0, "charges": [{"charge": "+2", "starting_structures": "25, of which 11 went to another place or bonding", "has_settled_at_another_O_site": {"its_metals_(and_how_many_O_each_has)": "In at 2.11 Å (5 O), In at 2.15 Å (6 O), In at 2.22 Å (6 O), In at 2.40 Å (6 O)", "Bader_charge_e": -1.3, "electron's_potential_energy_over_the_mean_at_O_eV": 0.26}, "from_the_chosen_site_Å": 2.9, "film's_change": {"furthest_move": "O by 1.79 Å", "move_over_0.5_Å": "1 O and 1 In", "bonds_broken": "2 In–O", "bonds_made": "3 In–O"}, "atoms_within_3.5_Å_xyz": "O 1.22 -1.13 0.66; In 2.02 0.77 0.61; In -2.25 0.38 0.64; In -0.13 1.16 -2.16; O 1.84 0.41 -1.62; In 1.09 -1.88 -1.24; O -0.52 -1.01 -2.34; O -1.44 -0.53 2.26; O -2.13 1.24 -1.23; In 0.54 -1.19 2.69; O 1.31 2.67 0.78; O 1.31 0.85 2.73; O -3.14 -1.26 -0.42; O -0.36 -3.37 -0.68", "formation_energy_eV": {"r²SCAN": 2.86, "HSE06": 2.9, "DD-PBE0": 3.65, "HISS": 3.85, "HSE06, relaxed": 2.97}, "of_which_the_images'_correction_in_r²SCAN_eV": 0.4, "formation_energy_at_the_chosen_site,_before_it_settles_eV": {"r²SCAN": 3.4, "HSE06": 3.46, "DD-PBE0": 4.21, "HISS": 4.39, "HSE06, relaxed": 3.53}}, {"charge": "+1", "starting_structures": "4", "trapped_electrons": {"of_the_highest_filled_level": "In with 5 O has 17% (and gains 0.25 e), In with 5 O has 6% (and gains 0.13 e)", "closest_of_those_metals": "In–In at 3.23 Å, against 3.10 in the perfect film"}, "film's_change": {"furthest_move": "In by 1.15 Å", "move_over_0.5_Å": "2 In and 1 O", "bonds_broken": "3 In–O", "bonds_made": "3 In–O"}, "trapped_electrons'_Kohn–Sham_level_eV": {"r²SCAN": 0.01, "HSE06": -0.24, "DD-PBE0": -0.91, "HISS": -0.49, "HSE06, relaxed": -0.4}, "formation_energy_eV": {"r²SCAN": 3.53, "HSE06": 3.5, "DD-PBE0": 3.92, "HISS": 4.22, "HSE06, relaxed": 3.54}, "of_which_the_images'_correction_in_r²SCAN_eV": 0.1}, {"charge": "0", "starting_structures": "30, of which 5 gave electrons to the conduction band", "trapped_electrons": {"of_the_highest_filled_level": "In with 3 O has 19% (and gains 0.59 e), In with 5 O has 16% (and gains 0.48 e)", "closest_of_those_metals": "In–In at 2.90 Å, against 3.59 in the perfect film"}, "film's_change": {"furthest_move": "O by 0.74 Å", "move_over_0.5_Å": "2 O and 1 In", "bonds_broken": "2 In–O", "bonds_made": "1 In–O"}, "atoms_within_3.5_Å_xyz": "In 1.22 -1.38 -0.32; In -1.14 -0.22 -1.55; O 1.80 -0.42 1.52; O -2.08 1.20 0.04; In -0.37 2.47 0.13; O -0.40 2.11 -2.07; O 1.67 2.50 0.14; In -1.90 0.61 2.28; O -0.85 -3.09 0.25; O -2.68 -1.65 -1.08; Ga 1.05 -1.05 3.08; O -0.24 0.19 3.46", "trapped_electrons'_Kohn–Sham_level_eV": {"r²SCAN": -0.77, "HSE06": -1.36, "DD-PBE0": -2.13, "HISS": -1.9, "HSE06, relaxed": -1.45}, "formation_energy_eV": {"r²SCAN": 3.17, "HSE06": 2.88, "DD-PBE0": 2.92, "HISS": 3.24, "HSE06, relaxed": 2.89}}], "level_(+2/0)_from_the_conduction_edge_eV": {"r²SCAN": 0.16, "HSE06": -0.01, "DD-PBE0": -0.37, "HISS": -0.31, "HSE06, relaxed": -0.04}, "stable_charge_at_the_conduction_edge,_before_any_hop": {"r²SCAN": "+2", "HSE06": "0", "DD-PBE0": "0", "HISS": "0", "HSE06, relaxed": "0"}, "those_methods_agree_on_it": false, "levels_with_every_charge_at_the_chosen_site_eV": {"(+2/0)": {"r²SCAN": -0.12, "HSE06": -0.29, "DD-PBE0": -0.65, "HISS": -0.57, "HSE06, relaxed": -0.32}, "(+2/+1)": {"r²SCAN": 0.13, "HSE06": 0.04, "DD-PBE0": -0.29, "HISS": -0.18, "HSE06, relaxed": 0.01}, "(+1/0)": {"r²SCAN": -0.36, "HSE06": -0.63, "DD-PBE0": -1.01, "HISS": -0.97, "HSE06, relaxed": -0.65}}, "correlation_energy_U_there,_the_second_electron's_level_less_the_first's_eV": {"r²SCAN": -0.5, "HSE06": -0.67, "DD-PBE0": -0.72, "HISS": -0.8, "HSE06, relaxed": -0.66}, "notes": ["At charge +1, in r²SCAN, HSE06, HISS and relaxed HSE06, the highest filled level lies over the conduction edge or within 0.6 eV of it, so in a larger cell the band may take its electrons."], "note_on_the_runs": "A run of rough relaxations has up to four, with the time of all and the steps of the longest.", "run_times": ["rough r²SCAN relaxations of a search, in our DFT code, 34 runs (173 to 174 atoms): 75 to 2,248 s each on 4 vCPUs (AMD EPYC, Intel Xeon).", "relaxations with a learned potential, and not DFT, 2 runs (173 atoms): 7 to 9 s each on one shared H100.", "r²SCAN relaxation and single point, in our DFT code, 4 runs (173 atoms): 179 to 525 s each on 8 vCPUs (AMD EPYC, Intel Xeon).", "single points in HSE06, DD-PBE0, HISS, with the search for lower states, in our DFT code, 4 runs (173 atoms): 45 to 82 s each on one H100.", "HSE06 relaxation and single point, in our DFT code, 4 runs (173 atoms): 25 to 51 s each on one H100.", "the molecule O₂ in each method, in our DFT code (2 atoms): 291 s on 8 vCPUs (AMD EPYC).", "r²SCAN force constants by finite differences, in our DFT code (174 atoms): 223 s on 8 vCPUs (AMD EPYC).", "rough r²SCAN relaxations of a search, in our DFT code (174 atoms): 15 s on one H200.", "r²SCAN relaxation and single point, in our DFT code (174 atoms): 17 s on one H200.", "single points in HSE06, DD-PBE0, HISS, with the search for lower states, in our DFT code (174 atoms): 40 s on one H200.", "HSE06 relaxation and single point, in our DFT code (174 atoms): 29 s on one H200.", "single points in r²SCAN, HSE06, DD-PBE0, HISS, with the search for lower states, in our DFT code (174 atoms): 172 s on one H200.", "single points in HSE06, with the search for lower states, in our DFT code (174 atoms): 41 s on one H200."]}